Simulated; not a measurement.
{"formula": "BaAg2As2", "space_group": "I4/mmm", "property": "Raman spectrum", "method": {"name": "harmonic modes at Γ, from force constants by perturbation theory in r²SCAN", "program": "The DFT code, with our own scripts for the modes and their symmetries", "known_error": "In our tests on 8 metals, half of 23 measured Raman lines were met within 2.1%, but three were 13 to 15% off; none of those crystals had an imaginary mode at Γ."}, "notes": ["Only a few kinds of bond are examined in naming a mode's motion, so it may also stretch others.", "The lines' areas aren't calculated.", "A negative frequency is an imaginary one.", "The k-points can move a metal's low modes far: in our tests a denser mesh raised one by half in one metal, and made a large imaginary one real in another."], "caution": "Some of these results are doubtful; see the notes after them.", "structure": {"cell": {"a": 4.574, "c": 11.255}, "sites": [["Ba", "2a", 0, 0, 0], ["Ag", "4d", 0, 0.5, 0.25], ["As", "4e", 0, 0, 0.3844]], "relaxed_in": "r²SCAN", "starting_structure": "a measured one from the Crystallography Open Database"}, "values": {"lines_allowed_by_symmetry": 4, "strongest_line_cm-1": null, "strongest_line_percent_of_area": null, "strongest_line_efficiency_1e-9_per_cm_per_sr": null, "total_efficiency_1e-9_per_cm_per_sr": null, "lines": [{"frequency_cm-1": -36, "symmetry": "Eg", "kinetic_energy_and_motion": "Ag 58%, As 42%"}, {"frequency_cm-1": 73, "symmetry": "B1g", "kinetic_energy_and_motion": "Ag 100%"}, {"frequency_cm-1": 135, "symmetry": "Eg", "kinetic_energy_and_motion": "As 58%, Ag 42%; stretches Ag–As"}, {"frequency_cm-1": 181, "symmetry": "A1g", "kinetic_energy_and_motion": "As 100%; stretches As–As and Ag–As"}], "optical_modes_by_where_symmetry_allows_them": {"Raman": "A1g + B1g + 2Eg", "infrared": "2A2u + 2Eu"}}, "ground_state": {"method": "r²SCAN", "program": "dft", "energy_above_hull_meV_per_atom": 17, "magnetic_order": "none"}, "notes_on_the_results": {"notes": ["In r²SCAN the crystal has no gap, so any laser would be in resonance.", "An imaginary frequency means that in r²SCAN the crystal would distort along that vibration. Moving the atoms along the vibration at 36i cm⁻¹ would lower the space group to C2/m, or further, depending on how its components are combined.", "Its harmonic spectrum, by frozen waves, has a mode of 31i cm⁻¹ at Γ, so the crystal may distort at 0 K, and all of this is for the undistorted structure."]}, "run_times": {"this_property": ["r²SCAN DFPT Γ-point phonons with their ground state (5 atoms, 864 k-points): 2.3 min on 16 vCPUs (AMD EPYC)."]}}